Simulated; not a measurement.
{"material": "A free film of polar orthorhombic (Pca2₁) Hf0.5Zr0.5O2 with (101) faces, 8 layers of cations thick, at its crystal's own lattice, with 1 × (3 O replaced by 2 N) on each face of the cell", "series": ["A free film of polar orthorhombic (Pca2₁) Hf0.5Zr0.5O2 with (101) faces, 8 layers of cations thick, at its crystal's own lattice, with both faces ended alike. What changes is the ending.", "A free film of a compound in the phase polar orthorhombic (Pca2₁) with (101) faces, 8 layers of cations thick, at its crystal's own lattice, with 1 × (3 O replaced by 2 N) on each face of the cell. What changes is the compound.", "A free film of Hf0.5Zr0.5O2 with faces that come from the fluorite cube's {110}, 8 layers of cations thick, at its crystal's own lattice, with 1 × (3 O replaced by 2 N) on each face of the cell. What changes is the phase and its face."], "method": "Plane-wave PAW DFT in VASP 6.6.1, with static nuclei and a 600 eV cutoff, on a neutral periodic film of Zr8Hf8O26N4 with 14 Å of vacuum and a dipole correction. It was cut from the crystal's r²SCAN+rVV10 structure (indexed on a cell of 5.248, 5.039 and 5.061 Å at 90.0°, 90.2° and 90.0°), with a face of 5.039 × 7.304 Å at 90.0°. Hf and Zr fill alternate planes, which cross the film. Energies are on a 2×1 k-mesh that is shifted off Γ. Levels are on a 2×2 one with Γ, which can miss a band's edge, and so are HSE06's energies, as differences from r²SCAN+rVV10's. One-shot HSE06 is HSE06's energy and levels on r²SCAN+rVV10's orbitals, without self-consistency. There is no vibrational energy, substrate or electrode. The learned potential PET-MAD, with an electrostatic term of ours, relaxed 1263 arrangements of a face on 1 cut of the crystal, with the inside held, and then 64 whole films. It also relaxed 1 start made from the forms that like films take at another thickness or strain, in a smaller cell or in a like compound, or from its own with Hf and Zr exchanged. With steps from PET-MAD, r²SCAN+rVV10 relaxed 7 structures, and this is the lowest. The others ended +0.18, +0.18, +0.23, +0.61, +0.61 and +0.67 eV from it. One that only DFT keeps may have little or no barrier against leaving its phase. No larger cell was searched, and no other phase unless this film or a like one fell into it. Every atom was free, with no symmetry. The other functionals' values are single points on that structure and on its crystal's. By our own marks, a film keeps its phase if at most a twentieth of its middle layers' bonds break, as few are new, and as vectors they lie within 0.35 Å of the crystal's on average. A bond that moves by over 1.2 Å counts as broken.", "known_errors": ["We have no measured energy for this sort of ending.", "The crystals' ionisation energies in HSE06, one-shot or self-consistent, against 9 from photoemission on oxides and GaN: 7% off on average (our mark is 10%), and 3 are too large in size; the changes between them are 71% off (mark 50%), and 24 of 27 go the right way. This missed our marks.", "A search with twice the effort, from another seed, found a lower form, by over 0.02 J/m², in 3 of 34 films with an ending or moved ions that keep their phase. The largest gain was 0.09 J/m², or 8% of their mean surface energy.", "The records give the forms so found, but a film with no such start may have missed as much.", "In PBEsol, Quantum ESPRESSO's energies for each area differ from VASP's by 1.1% on average, in 82 of our bare films.", "On average over the 306 of our bare Hf0.5Zr0.5O2 films that had both, one-shot HSE06 differs from self-consistent HSE06 by 0.2% in the energy for each area, +0.05 eV (+0.6%) in the ionisation energy and +0.13 eV (+2.4%) in the gap."], "doubts": ["Some of these results are doubtful; see the notes after them."], "thickness_at_the_crystal's_density_nm": 1.45, "r²SCAN+rVV10_phase": "Of the 81 bonds that its middle has as cut, it has broken 8, and it has made 3 new. As vectors they lie 0.55 Å from the crystal's. The coordination there is 6.1. So it has left its phase, as it was cut. Of the compound's crystals that we calculated, each turned and strained to fit, the nearest to its middle is non-polar orthorhombic (Pbcn), with the atoms a root-mean-square 0.36 Å off, and the next is tetragonal (P4₂/nmc), at 0.37 Å. That is no close fit.", "energies": {"about": "The film's energy over that of its crystal and the gases, for the area of its two faces, so it's their mean. The cell takes up 4 NH3 and gives off 6 H2O, as free molecules at 0 K.", "excess_energy_J_per_m2": {"r²SCAN+rVV10": 4.038, "r²SCAN": 3.708, "PBEsol": 3.418, "LDA": 3.896, "one-shot HSE06": 3.345, "HSE06": 3.342, "spread_as_percent_of_the_main_value": 17}, "the_compound's_usual_phase": "monoclinic (P2₁/c)", "the_film's_energy_over_that_phase's_crystal_and_the_gases_meV_per_cation": {"r²SCAN+rVV10": 1198.2, "r²SCAN": 1119.4, "PBEsol": 1036.5, "LDA": 1162.0, "one-shot HSE06": 1026.6, "HSE06": 1026.2}, "its_own_crystal's_part_of_that_meV_per_cation": {"r²SCAN+rVV10": 38.7, "r²SCAN": 54.6, "PBEsol": 55.2, "LDA": 43.3, "one-shot HSE06": 66.1, "HSE06": 66.5}, "coverage": "2.72 × (3 O replaced by 2 N) per nm²", "energy_of_the_change_from_the_bare_film_eV": {"for": "each (3 O replaced by 2 N)", "r²SCAN+rVV10": 4.206, "r²SCAN": 4.037, "PBEsol": 3.643, "LDA": 4.227, "one-shot HSE06": 3.542, "HSE06": 3.553, "methods_agree_on_the_sign": "yes"}}, "r²SCAN+rVV10_stress": {"about": "The film's stress beyond its crystal's, as the mean of its two faces. It's positive where a face would shrink, and x is along the cell's first axis.", "excess_stress_N_per_m": {"xx": -3.36, "yy": 6.87, "xy": 0.08}}, "r²SCAN+rVV10_polarisation": {"the_crystal's_bound_charge_by_formal_charges": "0.87 e on each face of the cell (38 μC/cm²), positive on the bottom"}, "levels_eV": {"the_top's_vacuum_over_the_bottom's": {"r²SCAN+rVV10": -0.07, "r²SCAN": -0.07, "PBEsol": -0.06, "LDA": -0.06, "HSE06": -0.07}, "about_the_edges": "Against the vacuum beside each face. The film's own edges are its last filled and first empty levels, wherever in the film they lie.", "the_film's_own_edges": {"r²SCAN+rVV10": {"top": {"ionisation_energy": 5.27, "electron_affinity": 1.44}, "bottom": {"ionisation_energy": 5.33, "electron_affinity": 1.5}, "gap": 3.83}, "one-shot HSE06": {"top": {"ionisation_energy": 5.93, "electron_affinity": 1.13}, "bottom": {"ionisation_energy": 6.0, "electron_affinity": 1.2}, "gap": 4.8}, "HSE06": {"top": {"ionisation_energy": 5.82, "electron_affinity": 1.14}, "bottom": {"ionisation_energy": 5.89, "electron_affinity": 1.21}, "gap": 4.68}}}, "r²SCAN+rVV10_structure": {"about": "Coordinations are Hoppe's effective ones, with their weighted bond lengths. An anion's charge is Bader's, with its hydrogens'. A face's anions are those down to 1.2 Å under its outer layer of cations.", "space_group_within_0.05_A": "P1", "its_cut_leaves_two_like_faces": false, "the_crystal": {"coordination": 6.8, "bond_A": 2.139, "bader_charge_e": 2.67, "anions": ["4 O on 3 cations at 2.11 Å, -1.33 e", "4 O on 4 cations at 2.18 Å, -1.34 e"]}, "layers_of_cations_from_the_top": {"coordination": [4.7, 6.1, 6.3, 5.9, 5.9, 6.2, 6.1, 4.7], "bond_A": [2.056, 2.152, 2.139, 2.107, 2.104, 2.137, 2.149, 2.057], "bader_charge_e": [2.46, 2.58, 2.64, 2.67, 2.67, 2.64, 2.58, 2.46]}, "spacings_between_them_A": [1.48, 1.935, 1.934, 1.93, 1.929, 1.939, 1.474], "their_changes_from_the_crystal's_percent": [-18.6, 6.4, 6.4, 6.1, 6.1, 6.6, -18.9], "each_face's_anions_and_any_foreign_ones_inside": {"top": ["4 O on 3 cations at 2.14 Å, -1.33 e"], "bottom": ["4 O on 3 cations at 2.14 Å, -1.33 e"], "inside": ["4 N on 4 cations at 2.15 Å, -1.66 e"]}, "cell_A": [[5.039, 0.0, 0.0], [0.0, 7.304, 0.0], [0.0, 0.0, 27.7]], "fractional_positions": {"O": "0.4712 0.4792 0.7472; 0.5629 0.9978 0.7385; 0.9486 0.5112 0.7335; 0.0702 0.1891 0.7048; 0.9546 0.8187 0.6753; 0.9719 0.4766 0.6272; 0.0565 0.0844 0.6052; 0.5439 0.9742 0.6024; 0.5371 0.5286 0.5826; 0.0488 0.7512 0.5603; 0.4966 0.2255 0.5333; 0.9876 0.3333 0.5328; 0.4795 0.8056 0.5137; 0.9774 0.0144 0.4869; 0.0215 0.6039 0.4657; 0.5098 0.4950 0.4657; 0.5464 0.0671 0.4406; 0.0338 0.2962 0.4183; 0.0368 0.8414 0.3960; 0.5486 0.7390 0.3930; 0.4670 0.3454 0.3734; 0.4571 0.0054 0.3242; 0.5675 0.6352 0.2937; 0.4482 0.3072 0.2660; 0.0549 0.8290 0.2618; 0.9722 0.3334 0.2528", "Zr": "0.6839 0.7254 0.7278; 0.2924 0.9991 0.6654; 0.7339 0.2659 0.5965; 0.2721 0.5373 0.5275; 0.7387 0.8032 0.4578; 0.2572 0.0853 0.3883; 0.7278 0.3450 0.3171; 0.2058 0.5607 0.2712", "Hf": "0.7091 0.2600 0.7278; 0.2314 0.4698 0.6833; 0.7639 0.7312 0.6125; 0.2412 0.0054 0.5418; 0.7653 0.2730 0.4721; 0.2347 0.5540 0.4024; 0.7893 0.8210 0.3336; 0.1835 0.0941 0.2732", "N": "0.4548 0.7125 0.6703; 0.5251 0.2656 0.6638; 0.0227 0.5560 0.3356; 0.9542 0.1046 0.3305"}}, "notes_on_the_results": {"doubts": ["This film has left the phase that it was cut from, so its values are those of what it became, and its energy for each area isn't that phase's surface energy. ", "The bare film that its change counts from is only metastable, 0.21 J/m² over one that has left the phase, in r²SCAN+rVV10."]}, "run_times": ["a crystal's r²SCAN+rVV10 relaxation in VASP, with steps from PET-MAD, 5 runs (12 to 24 atoms): 246 to 776 s each on 16 vCPUs (AMD EPYC, Intel Xeon).", "a search of the faces with the learned potential PET-MAD, 5 runs (46 to 48 atoms): 270 to 530 s each on 16 vCPUs (AMD EPYC).", "a film's r²SCAN+rVV10 relaxation in VASP, with steps from PET-MAD, 13 runs (46 to 48 atoms): 300 to 2,134 s each on 16 vCPUs (AMD EPYC, Intel Xeon).", "relaxations with the learned potential PET-MAD, 6 runs (46 to 48 atoms): 29 to 87 s each on 8 vCPUs (AMD EPYC, Intel Xeon).", "a film's single points in VASP, in r²SCAN+rVV10, r²SCAN, PBEsol and the LDA, with Bader's charges by critic2, 2 runs (46 to 48 atoms): 635 to 1,227 s each on 16 vCPUs (AMD EPYC).", "a film's one-shot HSE06 single point in VASP, after one in r²SCAN+rVV10, 2 runs (46 to 48 atoms): 612 to 692 s each on 16 vCPUs (AMD EPYC).", "a film's HSE06 single point in VASP, after one in r²SCAN+rVV10, 2 runs (46 to 48 atoms): 4,836 to 5,408 s each on 32 vCPUs (AMD EPYC, Intel Xeon).", "a crystal's single points in VASP, in r²SCAN+rVV10, r²SCAN, PBEsol and the LDA, with Bader's charges by critic2 (12 atoms): 143 s on 8 vCPUs (Intel Xeon).", "a crystal's one-shot HSE06 single point in VASP, after one in r²SCAN+rVV10, 3 runs (12 atoms): 174 to 288 s each on 8 vCPUs (AMD EPYC).", "a crystal's HSE06 single point in VASP, after one in r²SCAN+rVV10, 3 runs (12 atoms): 929 to 1,161 s each on 32 vCPUs (AMD EPYC).", "a crystal's single points in VASP, in r²SCAN+rVV10, r²SCAN, PBEsol and the LDA, with Bader's charges by critic2, 2 runs (12 atoms): 169 to 322 s each on 16 vCPUs (AMD EPYC).", "a molecule's r²SCAN+rVV10 relaxation in VASP, and its single points in the other functionals, 2 runs (3 to 4 atoms): 344 to 457 s each on 16 vCPUs (AMD EPYC, Intel Xeon)."]}